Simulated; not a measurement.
{"formula": "Ni3Ge", "space_group": "Pm-3m", "property": "dilute substitutional solute", "of": {"solute": "Ba"}, "method": {"name": "r²SCAN supercell, relaxed in a fixed cell and corrected for its strain", "program": "dft", "known_error": "In pure non-magnetic metals, plain r²SCAN missed 22 measured heats of solution by 0.13 eV on average and up to 0.5, 32 changes of volume by 0.6 Å³ and up to 3.8, with transition metals' the worst, and 18 bindings with a vacancy by 0.07 eV and up to 0.2, and all three heats at saturation were 0.3 to 0.7 eV too high; no compound was checked."}, "notes": ["One atom of Ba took the place of one of Ge or Ni in a supercell of 64 atoms that repeats every 10.0 Å, and the atoms were relaxed in the fixed cell. Each of two unlike sites was calculated.", "No site between the atoms was calculated. Each relaxation kept its starting symmetry, so a lower form with less would have been missed. Zero-point motion and the entropy of vibrations are left out."], "caution": "Some of these results are doubtful; see the notes after them.", "structure": {"cell": {"a": 3.533}, "sites": [["Ni", "3c", 0, 0.5, 0.5], ["Ge", "1a", 0, 0, 0]], "relaxed_in": "r²SCAN", "starting_structure": "a calculated one from the Materials Project"}, "values": {"replaces": "Ge", "heat_of_solution_from_its_element_eV": 4.14, "chemical_potential_of_the_replaced_atom_for_that_heat_from_its_element_eV": -0.98, "heat_of_solution_at_saturation_eV": 4.8, "change_of_volume_Å3_per_solute_atom": 16.5}, "ground_state": {"method": "r²SCAN", "program": "dft", "energy_above_hull_meV_per_atom": 0, "magnetic_order": "none"}, "notes_on_the_results": {"notes": ["Its heat of solution on Ge is 4.14 eV, counted from bcc Ba (space group Im-3m). That is for the growth of the host that favours the solute most, with a chemical potential, counted from the element at 0 K, of −0.98 eV for Ge, in equilibrium with elemental Ni. It would be 6.18 eV on Ni, in the growth that favours each. So those differences aren't site preferences. In a growth in which the host is poorest in Ge, the Ba prefers the site of Ge to that of Ni by 2.24 eV. In a growth in which the host is poorest in Ni, the Ba prefers the site of Ge to that of Ni by 1.46 eV. At saturation the heat on Ge is 4.80 eV, with chemical potentials, counted from the elements at 0 K, of −0.67 eV for Ba and −0.98 eV for Ge, in equilibrium with elemental Ni and solid BaNiGe. The higher that is, the less dissolves.", "Relaxing moves the nearest atoms: 12 Ni by 0.15 Å outwards on average. By the cell's stress and the host's bulk modulus, each atom of Ba would swell the crystal by 16.5 Å³, or 150% of a mean atom's volume. For the fixed cell's strain, 0.17 eV has been taken off its energy there. For so large a misfit, larger cells changed the heats by up to 0.2 eV in our tests. No moment was put on the solute.", "The remaining notes are on the crystal's structure and ground state.", "Learned potentials relaxed some other structures of this formula and put them higher, and DFT didn't calculate them, so one may still be lower."]}, "run_times": {"this_property": ["Choice of a supercell: 2 s on 16 vCPUs (AMD EPYC).", "r²SCAN single point, 3 runs (4 atoms, 3,456 k-points): 6 to 10 s each on 4 vCPUs (AMD EPYC), summing to 23 s.", "r²SCAN single point, 4 runs (64 atoms): from 48 s to 1.8 min (both of those: 6×6×6 k-mesh) on 16 vCPUs (AMD EPYC), summing to 4.5 min.", "r²SCAN relaxation in a fixed cell, 4 runs (64 atoms, 3×3×3 k-mesh): from 23 s to 39 s (both of those: 4 steps) on 16 vCPUs (AMD EPYC), summing to 2.2 min.", "Together these used 1.8 vCPU-hours.", "Its runs, timed or not, include those on the perfect crystal, but not any shared ones behind its elements' energies and its competing phases."]}}